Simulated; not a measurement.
{"formula": "CaLa2Te4", "space_group": "I-42d", "property": "refractive index and optical absorption", "method": {"name": "r²SCAN with spin–orbit coupling, by independent particles, with the shift that would give HSE06's gap without the coupling, and without excitons, local fields or phonons", "program": "dft", "known_error": "In our tests it missed 15 measured gaps of compounds of Tl, Pb or Bi by 0.4 eV on average, mostly too low, and eight refractive indices were 4% too high."}, "notes": ["Each transition is smeared by 0.1 eV, which limits how well an onset is placed.", "r²SCAN misplaces the f levels of La, so the transitions from or to them are unreliable.", "The onsets share the error of HSE06's gap. In our tests on 150 semiconductors to which it gave 1 to 4 eV, HSE06 missed the measured gap by 0.3 eV on average, and was up to about 1 eV too narrow in ionic ones.", "The remaining notes are on the crystal's structure and ground state.", "The gap in r²SCAN+rVV10 is typically 20 to 30% too narrow, by our tests.", "With spin–orbit coupling a gap in r²SCAN+rVV10 is usually too narrow, so it needn't be nearer the real one than the gap without."], "caution": "Some of these results are doubtful; see the notes after them.", "values": {"refractive_index_at_long_wavelengths": 3.07, "electronic_permittivity": 9.41, "refractive_index_at_589_nm": 3.75, "refractive_index_at_589_nm_by_polarisation": {"across c": 3.74, "along c": 3.79}, "birefringence_at_long_wavelengths": 0.033, "birefringence_at_589_nm": 0.051, "abbe_number": null, "onset_of_direct_absorption_at_1_per_μm_eV": 1.85, "onset_above_band_gap_eV": 0.28, "onset_of_direct_absorption_at_10_per_μm_eV": 2.35, "direct_absorption_at_589_nm_per_μm": 4.1, "efficiency_of_an_ideal_solar_cell_0.5_μm_thick_by_direct_absorption_percent": 22.6}, "structure": {"cell": {"a": 9.598, "c": 9.735}, "sites": [["Ca", "4a", 0, 0, 0], ["La", "8d", 0.3739, 0.25, 0.125], ["Te", "16e", 0.0738, 0.1798, 0.3021]], "relaxed_in": "r²SCAN+rVV10", "starting_structure": "a calculated one from the Materials Project"}, "ground_state": {"method": "r²SCAN+rVV10", "program": "dft", "energy_above_hull_meV_per_atom": 19, "magnetic_order": "none"}, "notes_on_the_results": {"notes": ["Every transition is moved up by 0.27 eV, which without the coupling would make the least direct gap 1.84 eV, as in HSE06. The coupling narrows r²SCAN's least direct gap by 0.27 eV, to 1.31 eV, which the shift makes 1.58 eV. It narrows r²SCAN's band gap by 0.26 eV, and the same change turns the 1.83 eV in HSE06 into 1.57 eV.", "The polarisations' onsets lie close together: their spread, from where one reaches 1 per μm to where all do, is 0.01 eV.", "Up to 9 eV, the mean ε₂, smoothed, has a peak of 13 at 3.6 eV.", "Light of 589 nm lies above the direct gap, so the index there is the real part of a complex one, which we haven't tested and which can change fast with the wavelength. The mean index rises by 0.4205 from 656 to 486 nm, for an Abbe number of 6.6, which doesn't count, since the crystal absorbs at or near those wavelengths.", "Sunlight (AM1.5G) offers 26.6 mA/cm² above the band gap of 1.57 eV, of which a film 500 nm thick on a mirror, with no reflection at its front, absorbs 19.4. With only the radiative loss of a perfect absorber with that gap, a film's efficiency would be 22.6%.", "Without the coupling, by the same functional and shift, absorption would reach 1 per μm at 2.04 eV, which is 0.21 eV above its band gap of 1.83 eV; at 589 nm the absorption would be 1.5 per μm and the index 3.75; a film's efficiency would be 20.4%."]}, "run_times": {"this_property": ["r²SCAN single point, 2 runs (14 atoms): 15 s (3×3×3 k-mesh) and 33 s (5×5×5 k-mesh) on 4 vCPUs (AMD EPYC).", "r²SCAN single point with band energies (14 atoms, 3×3×3 k-mesh, bands at 37 k-points): 16 s on 16 vCPUs (AMD EPYC).", "r²SCAN single point with band energies, 4 runs (14 atoms, 3×3×3 k-mesh): from 25 s (bands at 10 k-points) to 29 s (bands at 13 k-points) on 4 vCPUs (AMD EPYC), summing to 1.8 min.", "HSE06 single point with band energies (14 atoms, 3×3×3 k-mesh, bands at 5 k-points): 75 s on 16 vCPUs (AMD EPYC).", "r²SCAN+SOC single point with band energies (14 atoms, 3×3×3 k-mesh, with a search for the band edges over many further k-points): 28 s on 16 vCPUs (AMD EPYC).", "r²SCAN+SOC single point with independent-particle optics (14 atoms, 3×3×3 k-mesh, 12×12×12 k-mesh for the optics, 272 empty bands): 53 min on 32 vCPUs (AMD EPYC).", "r²SCAN single point with independent-particle optics (14 atoms, 3×3×3 k-mesh, 12×12×12 k-mesh for the optics, 136 empty bands): 4.8 min on 16 vCPUs (AMD EPYC).", "r²SCAN single point with independent-particle optics (14 atoms, 32 k-points, 136 empty bands): 11 min on 4 vCPUs (AMD EPYC).", "Together these used 31 vCPU-hours."]}}